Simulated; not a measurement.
{"formula": "ScMo2Mn9", "space_group": "C2", "property": "Bader charges", "method": {"name": "r²SCAN, with Bader's analysis of the density", "program": "our DFT code", "known_error": "In our tests on over 100 crystals, our DFT code's and VASP's mean charges of an element differed by 0.01 e in the median, and by about 0.3 e at most, in perchlorates, where our DFT code's match a calculation with all the electrons."}, "notes": ["Sites are numbered by element in the order of the structure's list, and are given only where an element's atoms differ by 0.05 e or more.", "A Bader charge is not an oxidation state: in a salt it's usually smaller, and in an alloy it also counts how the atoms share the space.", "Our own script averages the atoms' charges, and gives any maximum of the density on a bond between two like atoms of a non-metal or metalloid to those atoms.", "Electrons between the atoms, as in an electride, count as an atom's unless the density has a maximum there.", "The remaining notes are on the crystal's structure and ground state.", "A non-collinear magnetic order, of which none was calculated, may be lower.", "r²SCAN can give a metal moments that are too large, or that the real one lacks, and can choose the wrong order.", "r²SCAN's large moments on Mn made several metals' volumes over 5% too large in our tests."], "caution": "The crystal's structure or ground state is in some doubt; see the notes after the results.", "values": {"mean_charges_e": {"Sc": 1.56, "Mo": 0.06, "Mn": -0.19}, "charges_of_unlike_sites_e": {"Mn1": -0.08, "Mn2": -0.17, "Mn3": -0.15, "Mn4": -0.33, "Mn5": -0.15}, "mean_basin_volumes_Å3": {"Sc": 11.6, "Mo": 18.2, "Mn": 14.3}}, "structure": {"cell": {"a": 8.671, "b": 5.001, "c": 8.621, "beta": 109.37}, "sites": [["Sc", "2a", 0, 0, 0], ["Mo", "4c", 0.1473, 0.9783, 0.4403], ["Mn", "2b", 0, 0.5, 0.5], ["Mn", "4c", 0.086, 0.4596, 0.2565], ["Mn", "4c", 0.1612, 0.2144, 0.7381], ["Mn", "4c", 0.1659, 0.5158, 0.9971], ["Mn", "4c", 0.1696, 0.7288, 0.7362]], "relaxed_in": "r²SCAN", "starting_structure": "a calculated one from the Alexandria database"}, "ground_state": {"method": "r²SCAN", "program": "our DFT code", "energy_above_hull_meV_per_atom": 132, "magnetic_order": "antiferromagnetic"}, "notes_on_the_results": {"notes": ["The remaining notes are on the crystal's structure and ground state.", "The crystal's relaxation began in space group R-3m with 12 atoms in the primitive cell, and didn't keep that symmetry.", "Against the structure on which the magnetic orders were first compared, the lowest one's relaxation strains the crystal by up to 1.8% and shifts atoms by up to 0.17 Å."]}, "run_times": {"this_property": ["Our DFT code, r²SCAN single point with Bader charges (24 atoms, 250 k-points, spin-polarised): 9.1 min on 16 vCPUs (Intel Xeon)."]}}